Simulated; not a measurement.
{"formula": "NaIrTl2H6", "space_group": "P-3m1", "property": "spin–orbit splittings at the band edges", "method": {"name": "r²SCAN with spin–orbit coupling", "program": "dft", "known_error": "In our tests on 11 semiconductors with no atom heavier than tellurium, r²SCAN's split-off energies were typically 5% under the measured ones (in Carrier and Wei, arXiv:cond-mat/0403409), while its gaps are usually too narrow, and its spin splittings have had only one test against measurement (Sakano et al., arXiv:1205.3005)."}, "notes": ["The bands, and so the gap, were made self-consistent with spin–orbit coupling, with no atom moved.", "The crystal has an inversion, which with time reversal keeps every level twofold, so no band's spins are split.", "Coordinates of k are in the reciprocal axes of the conventional cell.", "The remaining notes are on the crystal's structure and ground state.", "The gap in r²SCAN is typically 20 to 30% too narrow, by our tests."], "structure": {"cell": {"a": 5.419, "c": 5.755}, "sites": [["Na", "1a", 0, 0, 0], ["Ir", "1b", 0, 0, 0.5], ["Tl", "2d", "1/3", "2/3", 0.2756], ["H", "6i", 0.1478, 0.8522, 0.6627]], "relaxed_in": "r²SCAN", "starting_structure": "a calculated one from the Alexandria database"}, "values": {"r²SCAN_gap_without_the_coupling_eV": 2.41, "r²SCAN_gap_with_the_coupling_eV": 2.34, "valence_top_at": "near k = (0.25, 0.25, 0)", "conduction_bottom_at": "L", "valence_spin_splitting_meV": 0, "valence_spin_splitting_coefficient_α_eV_Å": 0, "conduction_spin_splitting_meV": 0, "conduction_spin_splitting_coefficient_α_eV_Å": 0}, "ground_state": {"method": "r²SCAN", "program": "dft", "energy_above_hull_meV_per_atom": 52, "magnetic_order": "none"}, "notes_on_the_results": {"notes": ["Without the coupling, neither edge is a threefold level that lies clear of the other bands, so no split-off energy is given."]}, "run_times": {"this_property": ["r²SCAN+SOC single point with band energies (10 atoms, 72 k-points, with a search for the band edges over many further k-points): 6 s on 16 vCPUs (Intel Xeon)."]}}